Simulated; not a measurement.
{"formula": "SrPd4Te2", "space_group": "P4_2/mnm", "property": "relaxed structure and formation energy", "method": {"name": "r²SCAN", "program": "our DFT code", "known_error": "On compounds other than oxides and halides in our tests, it missed measured formation enthalpies by 0.06 eV per atom and volumes by 1.6% on average. Its competing phases and elements may have used any of our builds. Put on one zero, their energies agreed within 0.13 meV per atom in nine of ten, but about one magnetic run in fifty ended in another state."}, "notes": ["A learned potential took the relaxation's first steps, and DFT finished it. No distortion of lower symmetry was looked for, except any that an order of spins or orbitals brings, so the crystal may be unstable against one.", "The values with spin–orbit coupling rest on a further run, with no atom moved. All the others leave it out. In our tests on six compounds, our DFT code and VASP differed by 0.01 eV per atom on average in the coupling's effect on the formation energy.", "The hull is built from a list of measured and predicted phases of these elements, in the same method. Most of those were relaxed by a learned potential and then loosely by DFT, which in a few left the potential's cell as it was.", "In our tests the cohesive energies of 22 transition metals missed by 0.4 eV per atom on average, and a compound carries its elements' errors in proportion.", "The states at the Fermi level are averaged over about 0.1 eV.", "Our list of phases has no other structure of this formula, so none was compared."], "structure": {"cell": {"a": 8.106, "c": 4.367}, "sites": [["Sr", "2a", 0, 0, 0], ["Pd", "8i", 0.1415, 0.6012, 0], ["Te", "4f", 0.2808, 0.2808, 0]], "relaxed_in": "r²SCAN", "before_relaxation": {"source": "a calculated one from the Alexandria database", "space_group": "P4_2/mnm", "cell": {"a": 8.183, "c": 4.368}, "sites": [["Sr", "2a", 0, 0, 0], ["Pd", "8i", 0.1432, 0.5993, 0], ["Te", "4f", 0.2807, 0.2807, 0]]}}, "values": {"formation_energy_eV_per_atom": -0.705, "energy_above_hull_meV_per_atom": 47, "cohesive_energy_eV_per_atom": 3.95, "band_gap_eV": 0.0, "states_at_fermi_level_per_eV_per_atom": 0.49, "unenhanced_sommerfeld_coefficient_mJ_per_K2_per_mol_of_atoms": 1.15, "density_g_per_cm3": 8.89, "volume_Å3_per_atom": 20.5, "magnetic_order": "none", "formation_energy_with_spin_orbit_eV_per_atom": -0.693, "band_gap_with_spin_orbit_eV": 0.0, "states_at_fermi_level_with_spin_orbit_per_eV_per_atom": 0.5, "dimensions_of_bonding": 3, "is_polar": false, "nearest_neighbours_Å": {"Pd–Te": 2.7, "Sr–Te": 3.22}, "neighbours": {"Sr": "6 Te (2 at 3.22 and 4 at 3.33 Å) and 4 Pd at 3.43 Å [SrTe₆ octahedron, angles 82 to 98°]", "Pd": "3 Te (2 at 2.70 and 1 at 2.83 Å), 6 Pd (1 at 2.82, 1 at 2.95 and 4 at 2.96 Å) and 1 Sr at 3.43 Å [1 more Te at 3.55 Å]", "Te": "6 Pd (4 at 2.70 and 2 at 2.83 Å) and 3 Sr (1 at 3.22 and 2 at 3.33 Å)"}, "lowest_mixture_of_other_formulas": [{"formula": "Pd5Te", "space_group": "C2/m", "share_of_atoms": 0.612, "formation_energy_eV_per_atom": -0.208, "structure_is_by_analogy": true}, {"formula": "SrTe", "space_group": "Fm-3m", "share_of_atoms": 0.286, "formation_energy_eV_per_atom": -2.041, "structure_is_from": "the Materials Project"}, {"formula": "Pd3Te2", "space_group": "R32", "share_of_atoms": 0.102, "formation_energy_eV_per_atom": -0.398, "structure_is_from": "OQMD"}], "energy_above_that_mixture_meV_per_atom": 47}, "notes_on_the_results": {"notes": ["Through its 6 Te, Sr shares edges with 2 Sr and 12 Pd, and corners with 8 Sr (Sr–Te–Sr 139°) and 12 Pd. Through its 3 Te, Pd shares edges with 3 Sr and 1 Pd, and corners with 3 Sr and 13 Pd (Pd–Te–Pd 65 to 155°).", "The formation energy is relative to fcc Sr (ferromagnetic in r²SCAN, unlike the real metal; the moments lower that metal by about 8 meV per Sr atom), fcc Pd (ferromagnetic in r²SCAN, unlike the real metal; the moments lower that metal by about 10 meV per Pd atom) and trigonal Te.", "No lower state came from starting with parallel spins."]}, "run_times": {"relaxation_and_ground_state": ["The learned potential PET-MAD, first guess at the structure, which DFT may not use (14 atoms): 17 s on 4 vCPUs (Intel Xeon).", "Our DFT code, r²SCAN single point, 5 runs (14 atoms): from 9 s (108 k-points, light settings) to 26 s (108 k-points, spin-polarised, light settings) on 4 vCPUs (Intel Xeon), summing to 93 s.", "Our DFT code, r²SCAN relaxation (14 atoms, 160 k-points, 6 steps): 45 s on 4 vCPUs (Intel Xeon 6975P-C).", "Our DFT code, r²SCAN single point with band energies (14 atoms, 160 k-points, bands at 103 k-points): 44 s on 4 vCPUs (AMD EPYC).", "Our DFT code, r²SCAN single point with density of states (14 atoms, 64 k-points, 512-point k-mesh for the density of states): 71 s on 4 vCPUs (AMD EPYC 7R43).", "Our DFT code, r²SCAN+SOC single point with density of states (14 atoms, 64 k-points, 512-point k-mesh for the density of states): 82 s on 4 vCPUs (AMD EPYC 9R45).", "Together these used 23 vCPU-minutes."]}}